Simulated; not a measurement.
{"film": "amorphous In–Ga oxide (In:Ga = 1:2)", "defect": "none", "method": "Plane-wave PAW DFT in VASP 6.6.1, with the potentials In_d, Ga_d_GW, Zn, O and H, at 450 eV, in a periodic amorphous cell of about 72 metal atoms, made self-consistent at the one k-point (¼, ¼, ¼). Each run begins with a rough one in PBEsol, which in a charged cell gives a BRMIX warning, as it starts from neutral atoms. Every run is a single point at a structure that r²SCAN relaxed in our DFT code, in a cell that a learned potential had quenched. The O K edge is the absorption of X-rays by one O's 1s electron, in the dipole approximation, as the mean of three polarisations. The cell is made self-consistent, without spin, with a whole 1s electron or half of one taken from that O and from the cell, in the meta-GGA r²SCAN or LAK. With that density held, the empty levels are found at four special k-points. A line's energy is its level, plus the cost in total energy of the whole hole in the same functional, plus one constant for each method, which puts crystalline ZnO's highest peak at 537.6 eV, the median of seven published spectra, which span 1.1 eV. Lines are Gaussians, 1 eV wide at half height, and there are no vibrations or excitations of a second electron. Everything is for 528 to 548 eV. The edge is where the cross-section first reaches 0.25 Mb, the mean energy is weighted by it, and a peak is a maximum that stands out by 3% of the highest. An initial-state shift is the depth of r²SCAN's 1s level with no hole, less the mean in the perfect cell. The O were drawn at random. In, Ga and Zn count as bonded to O within 2.65, 2.35 and 2.5 Å, and to H within 2.45, 2.2 and 2.25, and H to O within 1.3.", "film's_making": "The film is modelled by 8 cubic, periodic and stoichiometric cells of 180 atoms, with no surface and no hydrogen of their own. A learned potential cooled each from a melt, at 10 K/ps from 1,900 to 700 K, at no pressure. r²SCAN relaxed the cells to zero pressure, though a cube keeps a shear stress of about 1 GPa, and aged them: it put a vacancy (neutral, and +2) or a proton at each O, or a hydride beside each metal atom, relaxed, undid that and relaxed again, and kept any form that was over 0.04 eV lower with no O–O or metal–metal bond. A wider search can still find lower ones. A sputtered or ALD film isn't made so, and its structure may differ.", "known_errors": "At three sites in r²SCAN with a whole hole, a 3×3×3 mesh in place of the four k-points changed the cross-section by 1% on average, and moved the edge and peaks by at most 0.1 eV, though a faint peak can come or go. No larger cell was tried, and no second code has repeated a spectrum.", "lab_check": "Six measured peaks of crystalline β-Ga₂O₃, In₂O₃ and Mg(OH)₂ were compared with our nearest ones. On the scale that we had fixed beforehand, from the highest peaks of ZnO and MgO, r²SCAN's with a whole hole were 1.0 eV off on average, or 30% of the peaks' spacing, which misses our bar of 15%. That matched different peaks of MgO, so after seeing the spectra we set the scale here on ZnO alone. On it the miss is 0.5 eV (15%) with a whole hole in either functional, which is no fresh test. Half a hole does as well on the oxides, but gives no separate first peak in the hydroxide. The heights weren't checked, and we found no measured spectrum of a film like these or of a defect.", "series": "O K edges: perfect cells of amorphous In–Ga oxide (In:Ga = 1:2)", "cell": {"name": "cell 7", "atoms": "In24 Ga48 O108", "side_Å": 13.11, "film's_density_g/cm³": 5.82}, "atoms": [{"O": "atom 132", "neighbours_(and_how_many_O_each_metal_has)": "Ga at 1.86 Å (4 O), Ga at 1.89 Å (4 O), In at 2.17 Å (6 O)", "initial-state_shift_in_r²SCAN_eV": 0.17, "cross-section_in_Mb_at_every_0.5_eV_from_528_eV": {"r²SCAN, whole hole": "0.00 0.00 0.00 0.00 0.00 0.00 0.00 0.02 0.07 0.20 0.42 0.76 1.15 1.21 1.02 0.82 0.70 0.76 0.84 0.84 0.82 0.92 0.91 0.79 0.65 0.50 0.39 0.37 0.38 0.37 0.36 0.34 0.34 0.33 0.31 0.28 0.29 0.32 0.34 0.35 0.35"}, "peaks_in_eV_(and_Mb)": {"r²SCAN, whole hole": "534.3 (1.24), 537.2 (0.86), 538.7 (0.94)", "r²SCAN, half a hole": "534.8 (1.09), 539.3 (1.16)", "LAK, whole hole": "534.3 (1.21), 537.2 (0.79), 538.7 (0.88)"}, "edge_eV": {"r²SCAN, whole hole": 532.64, "r²SCAN, half a hole": 532.66, "LAK, whole hole": 532.59}, "mean_energy_eV": {"r²SCAN, whole hole": 538.61, "r²SCAN, half a hole": 539.02, "LAK, whole hole": 538.59}}, {"O": "atom 138", "neighbours_(and_how_many_O_each_metal_has)": "Ga at 1.80 Å (4 O), In at 2.02 Å (6 O), In at 2.22 Å (7 O)", "initial-state_shift_in_r²SCAN_eV": -0.59, "cross-section_in_Mb_at_every_0.5_eV_from_528_eV": {"r²SCAN, whole hole": "0.00 0.00 0.00 0.00 0.00 0.01 0.05 0.13 0.34 0.68 0.90 0.88 0.75 0.69 0.72 0.78 0.71 0.60 0.57 0.51 0.52 0.56 0.56 0.61 0.65 0.64 0.64 0.62 0.51 0.44 0.44 0.43 0.42 0.42 0.39 0.35 0.34 0.36 0.38 0.39 0.38"}, "peaks_in_eV_(and_Mb)": {"r²SCAN, whole hole": "533.2 (0.92), 535.5 (0.78), 540.0 (0.65)", "r²SCAN, half a hole": "533.3 (0.89), 535.3 (0.89), 541.0 (0.77), 546.9 (0.44)", "LAK, whole hole": "533.1 (0.89), 535.4 (0.75), 540.0 (0.63)"}, "edge_eV": {"r²SCAN, whole hole": 531.84, "r²SCAN, half a hole": 531.79, "LAK, whole hole": 531.73}, "mean_energy_eV": {"r²SCAN, whole hole": 538.81, "r²SCAN, half a hole": 539.03, "LAK, whole hole": 538.74}}, {"O": "atom 151", "neighbours_(and_how_many_O_each_metal_has)": "Ga at 1.84 Å (5 O), Ga at 1.85 Å (4 O), In at 2.15 Å (6 O)", "initial-state_shift_in_r²SCAN_eV": -0.01, "cross-section_in_Mb_at_every_0.5_eV_from_528_eV": {"r²SCAN, whole hole": "0.00 0.00 0.00 0.00 0.00 0.00 0.01 0.02 0.07 0.19 0.44 0.83 1.20 1.25 1.05 0.87 0.80 0.70 0.65 0.77 0.76 0.65 0.60 0.56 0.54 0.54 0.58 0.61 0.57 0.46 0.37 0.35 0.34 0.32 0.32 0.33 0.33 0.31 0.30 0.34 0.38"}, "peaks_in_eV_(and_Mb)": {"r²SCAN, whole hole": "534.3 (1.27), 537.7 (0.79), 541.5 (0.61)", "r²SCAN, half a hole": "534.6 (1.11), 537.6 (0.99), 541.3 (0.78)", "LAK, whole hole": "534.3 (1.26), 537.7 (0.74), 541.5 (0.58)"}, "edge_eV": {"r²SCAN, whole hole": 532.65, "r²SCAN, half a hole": 532.75, "LAK, whole hole": 532.62}, "mean_energy_eV": {"r²SCAN, whole hole": 538.69, "r²SCAN, half a hole": 539.06, "LAK, whole hole": 538.65}}, {"O": "atom 90", "neighbours_(and_how_many_O_each_metal_has)": "Ga at 1.81 Å (4 O), Ga at 1.85 Å (4 O), Ga at 1.91 Å (4 O)", "initial-state_shift_in_r²SCAN_eV": 0.21, "cross-section_in_Mb_at_every_0.5_eV_from_528_eV": {"r²SCAN, whole hole": "0.00 0.00 0.00 0.00 0.00 0.00 0.00 0.01 0.03 0.10 0.24 0.42 0.67 0.82 0.77 0.64 0.68 1.05 1.26 1.32 1.37 1.21 0.98 0.75 0.64 0.57 0.53 0.50 0.40 0.31 0.27 0.26 0.27 0.30 0.31 0.31 0.35 0.40 0.39 0.36 0.36"}, "peaks_in_eV_(and_Mb)": {"r²SCAN, whole hole": "534.6 (0.82), 537.9 (1.38), 546.7 (0.41)", "r²SCAN, half a hole": "534.9 (0.81), 538.6 (1.64)", "LAK, whole hole": "534.4 (0.76), 537.8 (1.31), 546.7 (0.40)"}, "edge_eV": {"r²SCAN, whole hole": 533.04, "r²SCAN, half a hole": 533.39, "LAK, whole hole": 532.95}, "mean_energy_eV": {"r²SCAN, whole hole": 539.04, "r²SCAN, half a hole": 539.6, "LAK, whole hole": 539.0}}, {"O": "atom 170", "neighbours_(and_how_many_O_each_metal_has)": "Ga at 1.79 Å (4 O), Ga at 1.97 Å (5 O), In at 2.11 Å (6 O)", "initial-state_shift_in_r²SCAN_eV": -0.66, "cross-section_in_Mb_at_every_0.5_eV_from_528_eV": {"r²SCAN, whole hole": "0.00 0.00 0.00 0.00 0.00 0.01 0.03 0.07 0.16 0.31 0.56 0.93 1.15 1.04 0.84 0.85 0.89 0.76 0.60 0.50 0.51 0.52 0.53 0.58 0.69 0.72 0.66 0.62 0.58 0.50 0.43 0.37 0.38 0.42 0.42 0.36 0.31 0.32 0.34 0.35 0.36"}, "peaks_in_eV_(and_Mb)": {"r²SCAN, whole hole": "534.0 (1.15), 535.8 (0.90), 540.3 (0.73), 544.7 (0.43)", "r²SCAN, half a hole": "534.5 (1.06), 535.7 (1.06), 541.4 (0.83), 544.5 (0.55)", "LAK, whole hole": "534.0 (1.14), 535.8 (0.89), 540.4 (0.68), 544.7 (0.42)"}, "edge_eV": {"r²SCAN, whole hole": 532.33, "r²SCAN, half a hole": 532.48, "LAK, whole hole": 532.29}, "mean_energy_eV": {"r²SCAN, whole hole": 538.81, "r²SCAN, half a hole": 539.17, "LAK, whole hole": 538.74}}, {"O": "atom 174", "neighbours_(and_how_many_O_each_metal_has)": "Ga at 1.82 Å (4 O), Ga at 1.87 Å (4 O), In at 2.14 Å (5 O)", "initial-state_shift_in_r²SCAN_eV": -0.05, "cross-section_in_Mb_at_every_0.5_eV_from_528_eV": {"r²SCAN, whole hole": "0.00 0.00 0.00 0.00 0.00 0.00 0.01 0.04 0.10 0.22 0.39 0.67 0.94 0.92 0.82 0.86 0.92 1.03 1.06 0.91 0.92 0.91 0.69 0.59 0.62 0.62 0.57 0.53 0.48 0.43 0.39 0.39 0.36 0.31 0.29 0.27 0.26 0.26 0.28 0.31 0.33"}, "peaks_in_eV_(and_Mb)": {"r²SCAN, whole hole": "534.2 (0.97), 536.8 (1.08), 538.2 (0.95), 540.2 (0.63)", "r²SCAN, half a hole": "536.7 (1.11), 538.2 (1.19)", "LAK, whole hole": "534.2 (0.92), 536.7 (1.07), 538.2 (0.89), 540.3 (0.60)"}, "edge_eV": {"r²SCAN, whole hole": 532.61, "r²SCAN, half a hole": 532.72, "LAK, whole hole": 532.61}, "mean_energy_eV": {"r²SCAN, whole hole": 538.68, "r²SCAN, half a hole": 539.16, "LAK, whole hole": 538.66}}, {"O": "atom 146", "neighbours_(and_how_many_O_each_metal_has)": "Ga at 1.86 Å (4 O), Ga at 1.87 Å (4 O), In at 2.10 Å (4 O)", "initial-state_shift_in_r²SCAN_eV": 0.12, "cross-section_in_Mb_at_every_0.5_eV_from_528_eV": {"r²SCAN, whole hole": "0.00 0.00 0.00 0.00 0.00 0.00 0.02 0.09 0.19 0.33 0.53 0.72 0.77 0.88 1.04 1.08 1.05 0.94 0.88 0.98 1.09 0.94 0.64 0.44 0.41 0.45 0.49 0.48 0.40 0.31 0.28 0.28 0.30 0.29 0.27 0.24 0.24 0.26 0.28 0.29 0.30"}, "peaks_in_eV_(and_Mb)": {"r²SCAN, whole hole": "535.5 (1.08), 538.0 (1.09), 541.2 (0.50)", "r²SCAN, half a hole": "536.1 (1.14), 538.1 (1.45), 541.0 (0.71)", "LAK, whole hole": "535.7 (1.15), 537.7 (0.99), 541.0 (0.47)"}, "edge_eV": {"r²SCAN, whole hole": 532.22, "r²SCAN, half a hole": 532.21, "LAK, whole hole": 532.22}, "mean_energy_eV": {"r²SCAN, whole hole": 538.26, "r²SCAN, half a hole": 538.7, "LAK, whole hole": 538.22}}, {"O": "atom 167", "neighbours_(and_how_many_O_each_metal_has)": "Ga at 1.79 Å (4 O), Ga at 1.83 Å (4 O), In at 2.08 Å (5 O)", "initial-state_shift_in_r²SCAN_eV": 0.55, "cross-section_in_Mb_at_every_0.5_eV_from_528_eV": {"r²SCAN, whole hole": "0.00 0.00 0.00 0.00 0.00 0.00 0.00 0.01 0.03 0.10 0.26 0.52 0.79 0.98 1.15 1.09 0.89 0.80 0.88 0.91 0.88 0.85 0.78 0.68 0.60 0.56 0.54 0.52 0.50 0.46 0.38 0.31 0.32 0.39 0.43 0.42 0.37 0.34 0.34 0.36 0.34"}, "peaks_in_eV_(and_Mb)": {"r²SCAN, whole hole": "535.1 (1.16), 537.4 (0.91), 545.1 (0.43)", "r²SCAN, half a hole": "535.4 (1.01), 536.8 (1.05), 538.5 (1.02), 544.9 (0.52)", "LAK, whole hole": "535.0 (1.14), 537.4 (0.87), 545.0 (0.41)"}, "edge_eV": {"r²SCAN, whole hole": 532.97, "r²SCAN, half a hole": 532.98, "LAK, whole hole": 532.91}, "mean_energy_eV": {"r²SCAN, whole hole": 539.03, "r²SCAN, half a hole": 539.51, "LAK, whole hole": 538.99}}], "mean_spectrum_of_those_atoms": {"cross-section_in_Mb_at_every_0.5_eV_from_528_eV": {"r²SCAN, whole hole": "0.00 0.00 0.00 0.00 0.00 0.00 0.01 0.05 0.12 0.27 0.47 0.72 0.93 0.97 0.93 0.87 0.83 0.83 0.84 0.84 0.86 0.82 0.71 0.62 0.60 0.57 0.55 0.53 0.48 0.41 0.36 0.34 0.34 0.35 0.34 0.32 0.31 0.32 0.33 0.34 0.35", "r²SCAN, half a hole": "0.00 0.00 0.00 0.00 0.00 0.01 0.03 0.07 0.14 0.25 0.40 0.56 0.72 0.85 0.94 0.92 0.89 0.91 0.93 0.95 1.02 1.03 0.93 0.85 0.79 0.77 0.76 0.72 0.63 0.54 0.47 0.44 0.43 0.43 0.41 0.38 0.37 0.38 0.38 0.39 0.39", "LAK, whole hole": "0.00 0.00 0.00 0.00 0.00 0.00 0.02 0.05 0.14 0.28 0.48 0.72 0.91 0.95 0.92 0.88 0.83 0.82 0.81 0.80 0.80 0.76 0.67 0.60 0.57 0.55 0.53 0.51 0.46 0.40 0.36 0.34 0.34 0.34 0.33 0.31 0.31 0.32 0.33 0.34 0.34"}, "peaks_in_eV_(and_Mb)": {"r²SCAN, whole hole": "534.4 (0.98), 538.0 (0.86)", "r²SCAN, half a hole": "535.1 (0.94), 538.3 (1.05)", "LAK, whole hole": "534.4 (0.95)"}, "edge_eV": {"r²SCAN, whole hole": 532.45, "r²SCAN, half a hole": 532.5, "LAK, whole hole": 532.4}, "mean_energy_eV": {"r²SCAN, whole hole": 538.74, "r²SCAN, half a hole": 539.16, "LAK, whole hole": 538.7}}, "run_times": ["r²SCAN ground state, with core levels and field gradients, in VASP (180 atoms): 566 s on 16 vCPUs (Intel Xeon).", "r²SCAN single point with a core hole, and its absorption at that density, in VASP, 8 runs (180 atoms): 1,997 to 3,254 s each on 16 vCPUs (AMD EPYC, Intel Xeon).", "r²SCAN single point with half a core hole, and its absorption at that density, in VASP, 8 runs (180 atoms): 2,289 to 3,574 s each on 16 vCPUs (AMD EPYC, Intel Xeon).", "LAK single point with a core hole, and its absorption at that density, in VASP, 8 runs (180 atoms): 1,947 to 3,501 s each on 16 vCPUs (AMD EPYC, Intel Xeon).", "LAK ground state, with core levels and field gradients, in VASP (180 atoms): 935 s on 16 vCPUs (Intel Xeon)."]}